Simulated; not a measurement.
{"formula": "ZrO2", "space_group": "P2_1/c", "property": "a dopant's or impurity's charge states, levels and formation energy", "of": {"defect": "interstitial Si"}, "series": ["Guests between the atoms in ZrO2 (P2_1/c)", "Si between the atoms in different crystals"], "results": {"r²SCAN": {"method": {"name": "r²SCAN supercell at one k-point, searched from several starting structures in PBEsol, with more supplied afterwards, corrected for its size, and set against HSE06's band edges, with the energies of the states that are stable or nearly so from a larger supercell of 144 atoms", "program": "VASP 6.6.1 for the supercells and the alignment of the band edges, and our DFT code for the host's permittivities, gap in HSE06 and competing phases, with our own scripts for the search, the relaxations and the size correction", "known_error": "As it's run here, against 10 measured levels of interstitials (all in Si or Ge), this method was 0.08 eV off on average, or 7% of the gap (18% at worst), where guessing mid-gap is 27% off. Any that it didn't find in the gap (2) count as at its edge. That passed our mark. The tests of the method as it's run here weren't blind: the calculation, and our rules for which values count, were refined after results on those cases had been seen, though nothing was fitted to them. Formation energies were checked only for 8 interstitial 3d metals in Si, and were 0.43 eV (16%) from measured ones on average, and mostly too low.", "formation_energies": "They are VASP's, all lowered by 0.15 eV, which is our DFT code's difference from it on single points at a charge of +4, each with its own elements. That is because VASP's PAW files here are lighter. At a charge of 0 the shifted energy still lies about 0.11 eV below our DFT code's."}, "values": {"host_band_gap_in_HSE06_eV": 5.21, "stable_charges": [4, 2, 0, -2], "further_charges_may_be_stable": true, "transition_levels": [{"charges": "+4/+2", "above_valence_band_eV": 3.42, "below_conduction_band_eV": 1.79}, {"charges": "+2/0", "above_valence_band_eV": 4.42, "below_conduction_band_eV": 0.79}, {"charges": "0/-2", "above_valence_band_eV": 4.94, "below_conduction_band_eV": 0.27}], "formation_energy_with_fermi_level_at_valence_band_top_eV": {"+4": -10.68, "+3": -6.8, "+2": -3.85, "+1": 0.83, "0": 4.99, "-1": 10.36, "-2": 14.86}, "formation_energy_with_fermi_level_in_mid_gap_eV": -0.27, "growth_for_these_energies": {"favours_the_defect": "most", "chemical_potentials_from_elements_at_0_K_eV": {"Si": -0.02}, "in_equilibrium_with": ["solid ZrSi from the Materials Project", "solid ZrSiO₄ from the Materials Project"]}, "capture_of_a_carrier": {"charge_before": 2, "captures": "hole", "zero_phonon_line_eV": 2.95, "relaxation_energy_eV": 1.28, "mean_phonon_energy_meV": null, "huang_rhys_factor": null, "classical_barrier_to_nonradiative_capture_eV": null, "emission_peak_if_radiative_eV": 1.67, "emission_width_at_300_K_eV": null}}, "bader_charges": {"method": "Bader's partition of r²SCAN's density in our DFT code, on VASP's structures and spins, in units of e. They are usually much smaller than formal charges.", "by_the_cell's_charge": {"+4": {"guest": 3.29, "nearest_neighbours": [{"element": "O", "count": 5, "mean_charge": -1.5, "in_the_perfect_crystal": -1.33}]}, "+2": {"guest": 2.1, "nearest_neighbours": [{"element": "O", "count": 3, "mean_charge": -1.53, "in_the_perfect_crystal": -1.35}]}, "0": {"guest": 1.0, "nearest_neighbours": [{"element": "O", "count": 2, "mean_charge": -1.5, "in_the_perfect_crystal": -1.32}]}, "−2": {"guest": -0.02, "nearest_neighbours": [{"element": "O", "count": 1, "mean_charge": -1.52, "in_the_perfect_crystal": -1.32}]}}}, "second_code": {"method": "Our DFT code repeated the stable states in r²SCAN as single points on VASP's structures and spins, with its own PAW files and its own energies of the elements. It then searched each for a lower electronic state, with the spin free and the atoms held. The structures, the band edges, any change in a larger supercell and any hydrogen-like estimate are taken from the first calculation, so those aren't checked.", "levels_above_valence_band": {"(+4/+2)": {"VASP_eV": 3.42, "dft_eV": 3.45, "difference_as_percent_of_the_gap": 0.6}, "(+2/0)": {"VASP_eV": 4.42, "dft_eV": 4.44, "difference_as_percent_of_the_gap": 0.4}, "(0/−2)": {"VASP_eV": 4.94, "dft_eV": 4.93, "difference_as_percent_of_the_gap": -0.1}}, "formation_energy_from_the_elements_in_mid_gap": {"VASP_eV": -0.14, "dft_eV": -0.28, "difference_as_percent": -108.1}, "search_by_charge": {"+4": "It found no state more than 0.05 eV lower.", "+2": "It found no state more than 0.05 eV lower.", "0": "It found no state more than 0.05 eV lower.", "−2": "It found no state more than 0.05 eV lower."}}, "g0w0": {"method": "Our DFT code ran G₀W₀ from r²SCAN, without spin–orbit coupling, on the host's own cell, with a k-mesh of 3×3×3, and on the defect's closed shells, with the supercell's 72 sites and one k-point. A closed shell's quasiparticle gives the level with the atoms held, and our own code corrects that for the cell's size, taking its charge as a point. VASP's energy of the relaxation that follows is added where an electron leaves, and subtracted where one arrives. A level that takes several electrons at once is the mean of its steps. These levels weren't converged in the cell's size or checked against measurements, and a d or f level can depend strongly on the functional from which G₀W₀ starts.", "host's_gap_eV": 5.5, "levels": {"(+4/+2)": {"r²SCAN's_level_as_percent_of_HSE06's_gap": 66, "no_value_in_G₀W₀": "Some of the charge went to a band."}}}}, "HSE06": {"method": {"name": "HSE06 supercell at one k-point, with the atoms relaxed from where r²SCAN left them after a search in PBEsol, and from the structures that were supplied afterwards, and corrected for its size, with r²SCAN's changes of energy in a larger supercell of 144 atoms", "program": "Our DFT code, after the semilocal runs in VASP 6.6.1, with our own scripts for the search, the relaxations and the size correction", "known_error": "As it's run here, against 9 measured levels of interstitials (all in Si or Ge), this method was 0.13 eV off on average, or 12% of the gap (28% at worst), where guessing mid-gap is 26% off. Any that it didn't find in the gap (2) count as at its edge. That missed our pass mark, since it lacked over a fifth of the levels. It gave no value for 1 more. The tests of the method as it's run here weren't blind: the calculation, and our rules for which values count, were refined after results on those cases had been seen, though nothing was fitted to them."}, "values": {"host_band_gap_eV": 5.29, "stable_charges": [4, 2, 0, -2], "further_charges_may_be_stable": true, "transition_levels": [{"charges": "+4/+2", "above_valence_band_eV": 3.46, "below_conduction_band_eV": 1.83}, {"charges": "+2/0", "above_valence_band_eV": 4.56, "below_conduction_band_eV": 0.72}, {"charges": "0/-2", "above_valence_band_eV": 5.06, "below_conduction_band_eV": 0.22}]}}, "DD-RSH-CAM": {"method": {"name": "DD-RSH-CAM supercell at one k-point, with the atoms relaxed from where r²SCAN left them after a search in PBEsol, and from the structures that were supplied afterwards, and corrected for its size, with r²SCAN's changes of energy in a larger supercell of 144 atoms", "program": "Our DFT code, after the semilocal runs in VASP 6.6.1, with our own scripts for the search, the relaxations and the size correction", "known_error": "As it's run here, against 9 measured levels of interstitials (all in Si or Ge), this method was 0.23 eV off on average, or 20% of the gap (54% at worst), and mostly too high, where guessing mid-gap is 26% off. Any that it didn't find in the gap (2) count as at its edge. That missed our pass mark, since it lacked over a fifth of the levels. It gave no value for 1 more. The tests of the method as it's run here weren't blind: the calculation, and our rules for which values count, were refined after results on those cases had been seen, though nothing was fitted to them."}, "values": {"host_band_gap_eV": 6.33, "stable_charges": [4, 2, 0, -2], "further_charges_may_be_stable": true, "transition_levels": [{"charges": "+4/+2", "above_valence_band_eV": 4.12, "below_conduction_band_eV": 2.2}, {"charges": "+2/0", "above_valence_band_eV": 5.35, "below_conduction_band_eV": 0.98}, {"charges": "0/-2", "above_valence_band_eV": 5.78, "below_conduction_band_eV": 0.55}]}}}, "agreement": "The functionals r²SCAN, HSE06 and DD-RSH-CAM agree that this defect can turn positive (a donor level) or negative (an acceptor level), and that it is stable at a charge of +4, +2, 0 and −2. A level counts here however deep it is, and needn't dope the crystal. Further charges may be stable in each. Of the levels that can be compared, (0/−2) differs most: r²SCAN, HSE06 and DD-RSH-CAM put it 95%, 96% and 91% of the way up their gaps, and differ by 5% of the gap. These results aren't independent: they share the structures that were supplied, the hybrids otherwise start from r²SCAN's structures and spins, or from each other's, and try no other charge, and r²SCAN takes HSE06's band edges.", "formation_energy_from_the_elements_in_mid_gap": {"about": "The guest comes from its element at 0 K, and any atom that it replaces returns to its own, so no compound limits their chemical potentials. The Fermi level is in the middle of HSE06's gap, and each method has its own lowest charge there. The elements have r²SCAN's structures and magnetic orders in each method, but for weak moments and moves worth under 0.05 eV, and any change that r²SCAN found in a larger supercell is added in each. Unless it's noted otherwise, the r²SCAN and rev-vdW-DF2 values are VASP's, shifted by our DFT code's difference from it on single points in r²SCAN. The HSE06 value comes from the same code and supercells as its levels, with no dispersion forces. The rev-vdW-DF2 value comes from single points in VASP on r²SCAN's structures and spins, at each charge within 0.5 eV of the lowest in r²SCAN. HSE06's and rev-vdW-DF2's formation energies haven't been checked against measurements.", "r²SCAN": {"program": "VASP, shifted towards our DFT code", "charge": 4, "energy_eV": -0.28}, "HSE06": {"program": "our DFT code", "charge": 4, "energy_eV": -0.45, "by_charge_with_fermi_level_at_valence_band_top_eV": {"+4": -11.02, "+2": -4.11, "0": 5.02, "−2": 15.15}}, "rev-vdW-DF2": {"program": "VASP, shifted towards our DFT code", "charge": 4, "energy_eV": 0.21}, "agreement": {"on_the_sign": "they disagree", "spread_eV": 0.66, "spread_as_percent_of_the_mean_size": 211}}, "explaining_quantities": {"about": "These are for the first supercell, and the charges that came out stable, except those whose energy is only an estimate. Each functional relaxes from the last one's structure, and stops once it's predicted to gain under 8 meV more (16 in r²SCAN, after its first step), so distances may be a few hundredths of an Å off its own minimum, or still the last one's. One k-point can split bonds that should be equal, by as much as 6% for a soft centre in a narrow gap, and so a splitting of that size doesn't show a real distortion. A guest's move off its site may be false too. Orbitals are Kohn–Sham ones at the supercell's one k-point, which misses the band edges, and count from that functional's own valence-band top with no correction for the cell's charge, so they aren't transition levels. The nearest atoms needn't all be bonded.", "host_band_edges_on_r²SCAN's_structure_with_the_mean_potentials_aligned": {"r²SCAN": {"valence_band_top_eV": 0.0, "conduction_band_bottom_eV": 4.15}, "HSE06": {"valence_band_top_eV": -0.7, "conduction_band_bottom_eV": 4.51}}, "host_static_permittivity_in_r²SCAN_principal_values": [16.5, 21.0, 22.8], "r²SCAN": {"moments_and_shares": "within VASP's atomic spheres", "by_charge": {"+4": {"nearest_atoms_Å": {"O": [1.71, 1.72, 1.73, 1.74, 1.78]}, "largest_move_of_a_host_atom_Å": 0.57, "the_cell's_moment_μB": 0, "highest_filled_orbital": {"eV": -0.17, "percent_on_the_guest": 0}, "lowest_empty_orbital": {"eV": 4.16, "percent_on_the_guest": 1}}, "+2": {"nearest_atoms_Å": {"O": [1.67, 1.7, 1.7], "Zr": [2.49]}, "largest_move_of_a_host_atom_Å": 1.58, "the_cell's_moment_μB": 0, "highest_filled_orbital": {"eV": 2.04, "percent_on_the_guest": 30}, "lowest_empty_orbital": {"eV": 4.15, "percent_on_the_guest": 0}}, "0": {"nearest_atoms_Å": {"O": [1.79, 1.83, 2.27], "Zr": [2.41]}, "largest_move_of_a_host_atom_Å": 0.29, "the_cell's_moment_μB": 0, "highest_filled_orbital": {"eV": 2.66, "percent_on_the_guest": 24}, "lowest_empty_orbital": {"eV": 4.29, "percent_on_the_guest": 0}}, "-2": {"no_atom_moved_in_this_functional": true, "nearest_atoms_Å": {"O": [1.75, 2.63], "Zr": [2.43, 2.61]}, "largest_move_of_a_host_atom_Å": 1.17, "the_cell's_moment_μB": 0, "highest_filled_orbital": {"eV": 2.95, "percent_on_the_guest": 22}, "lowest_empty_orbital": {"eV": 4.27, "percent_on_the_guest": 2}}}}, "HSE06": {"moments_and_shares": "Hirshfeld's and Voronoi's, in our DFT code", "by_charge": {"+4": {"nearest_atoms_Å": {"O": [1.7, 1.72, 1.72, 1.74, 1.76]}, "largest_move_of_a_host_atom_Å": 0.59, "the_cell's_moment_μB": 0, "highest_filled_orbital": {"eV": -0.17, "percent_on_the_guest": 0}, "lowest_empty_orbital": {"eV": 5.32, "percent_on_the_guest": 1}}, "+2": {"nearest_atoms_Å": {"O": [1.67, 1.7, 1.7], "Zr": [2.48]}, "largest_move_of_a_host_atom_Å": 1.57, "the_cell's_moment_μB": 0, "highest_filled_orbital": {"eV": 2.29, "percent_on_the_guest": 38}, "lowest_empty_orbital": {"eV": 5.29, "percent_on_the_guest": 1}}, "0": {"nearest_atoms_Å": {"O": [1.77, 1.82, 2.28], "Zr": [2.42]}, "largest_move_of_a_host_atom_Å": 0.3, "the_cell's_moment_μB": 0, "highest_filled_orbital": {"eV": 3.14, "percent_on_the_guest": 33}, "lowest_empty_orbital": {"eV": 5.42, "percent_on_the_guest": 1}}, "-2": {"nearest_atoms_Å": {"O": [1.74, 2.63], "Zr": [2.42, 2.61]}, "largest_move_of_a_host_atom_Å": 1.15, "the_cell's_moment_μB": 0, "highest_filled_orbital": {"eV": 3.43, "percent_on_the_guest": 34}, "lowest_empty_orbital": {"eV": 5.35, "percent_on_the_guest": 10}}}}, "DD-RSH-CAM": {"moments_and_shares": "Hirshfeld's and Voronoi's, in our DFT code", "by_charge": {"+4": {"nearest_atoms_Å": {"O": [1.68, 1.7, 1.71, 1.73, 1.74]}, "largest_move_of_a_host_atom_Å": 0.63, "the_cell's_moment_μB": 0, "highest_filled_orbital": {"eV": -0.18, "percent_on_the_guest": 0}, "lowest_empty_orbital": {"eV": 6.35, "percent_on_the_guest": 1}}, "+2": {"nearest_atoms_Å": {"O": [1.66, 1.68, 1.69], "Zr": [2.48]}, "largest_move_of_a_host_atom_Å": 1.56, "the_cell's_moment_μB": 0, "highest_filled_orbital": {"eV": 2.58, "percent_on_the_guest": 39}, "lowest_empty_orbital": {"eV": 6.31, "percent_on_the_guest": 1}}, "0": {"nearest_atoms_Å": {"O": [1.74, 1.8, 2.32, 2.4]}, "largest_move_of_a_host_atom_Å": 0.3, "the_cell's_moment_μB": 0, "highest_filled_orbital": {"eV": 3.53, "percent_on_the_guest": 33}, "lowest_empty_orbital": {"eV": 6.46, "percent_on_the_guest": 1}}, "-2": {"nearest_atoms_Å": {"O": [1.72, 2.65], "Zr": [2.44, 2.6]}, "largest_move_of_a_host_atom_Å": 1.09, "the_cell's_moment_μB": 0, "highest_filled_orbital": {"eV": 3.86, "percent_on_the_guest": 35}, "lowest_empty_orbital": {"eV": 6.39, "percent_on_the_guest": 9}}}}}, "structure": {"host": {"relaxed_in": "r²SCAN", "relaxed_by": "our DFT code", "cell": {"a": 5.153, "b": 5.225, "c": 5.33, "beta": 99.41}, "sites": [["Zr", "4e", 0.2239, 0.0421, 0.2903], ["O", "4e", 0.0504, 0.7427, 0.5221], ["O", "4e", 0.4311, 0.167, 0.6554]], "starting_structure": "a measured one from the Crystallography Open Database"}, "defect_in_r²SCAN": {"supercell_vectors_Å": [[6.014, -5.225, -5.27], [6.014, 5.225, -5.27], [3.43, 0.0, 10.51]], "the_16_nearest_atoms_from_the_guest_by_charge_Å": {"+4": [["O", -0.8, 1.34, 0.7], ["O", -0.17, -0.86, 1.48], ["O", 1.58, 0.69, -0.05], ["O", -0.41, 0.54, -1.6], ["O", 0.17, -1.6, -0.74], ["Zr", 1.71, -0.56, -1.88], ["Zr", -2.28, -0.03, 1.6], ["O", -2.65, -1.45, 0.07], ["Zr", 0.98, 2.67, 1.09], ["Zr", -1.64, 2.26, -1.21], ["O", 2.62, -1.58, -0.04], ["Zr", 1.05, -2.7, 1.03], ["O", 1.58, 1.15, 2.49], ["O", 0.13, 3.22, -0.85], ["O", -3.17, 1.06, -0.15], ["Zr", 3.19, -0.07, 1.49]], "+2": [["O", 0.96, -0.53, 1.25], ["O", -1.25, -1.13, 0.23], ["O", -0.76, 1.45, 0.46], ["Zr", 1.23, 0.22, -2.15], ["O", 2.26, 1.0, -0.59], ["O", 1.53, -1.7, -1.57], ["Zr", -2.45, 0.4, 1.44], ["O", -0.36, 1.54, -2.42], ["Zr", -0.09, -2.29, 1.84], ["O", -0.74, -1.1, -2.66], ["Zr", 2.9, 0.42, 1.36], ["O", 1.7, 1.99, 1.98], ["O", -3.08, 1.04, -0.55], ["O", -1.71, -1.09, 2.79], ["Zr", -1.94, 2.54, -1.32], ["Zr", -1.84, -2.61, -1.35]], "0": [["O", -0.42, 1.61, 0.68], ["O", -0.01, -0.95, 1.56], ["O", 0.0, 0.9, -2.08], ["Zr", -1.97, 0.02, 1.39], ["O", 0.56, -2.07, -1.13], ["Zr", 1.75, -0.31, -1.76], ["O", 2.46, 1.24, -0.34], ["O", -2.54, -1.51, -0.05], ["Zr", -1.33, 2.3, -1.3], ["Zr", 1.29, -2.56, 0.85], ["O", -2.94, 1.18, -0.27], ["Zr", 1.31, 2.77, 0.91], ["O", 1.86, 1.23, 2.29], ["O", 2.89, -1.41, -0.12], ["Zr", -1.27, -2.96, -1.28], ["O", -1.02, 0.7, 3.24]], "-2": [["O", -0.71, -1.59, 0.18], ["Zr", -2.21, 0.2, 0.98], ["Zr", 1.33, 0.39, -2.22], ["O", 2.14, -1.23, -0.9], ["O", 0.22, 2.16, -1.63], ["Zr", 0.79, 2.57, 0.43], ["O", 1.59, -1.26, 1.83], ["O", -0.77, 1.97, 1.75], ["O", -0.36, -0.82, -2.62], ["Zr", 0.37, 0.46, 2.9], ["Zr", 1.02, -2.76, 0.41], ["O", 2.58, 1.49, -0.63], ["O", -1.35, -0.62, 2.74], ["Zr", 3.07, -0.03, 0.76], ["Zr", -1.62, -2.19, -1.79], ["O", -2.81, 1.61, -0.53]]}}}, "notes": {"on all the methods": ["Charges from +4 to −2 were calculated, in a supercell of 72 atoms whose images lie 9.6 Å apart. There, at one mean-value k-point, away from Γ, VASP relaxed 95 defect structures with PBEsol, and then, with r²SCAN, the best at each charge that the defect held. A relaxation stops, often at its first step in the second functional, once it is predicted to gain under 4 meV more in the first or 8 meV in the second (16 after its first step), and that gain is counted. One that runs out of steps may have up to 50 meV left. The size correction (after Kumagai and Oba) uses a static permittivity of 17 to 23 by axis. Of the structures in PBEsol, 48 began from random places, at charges of +4, +2, +1 and 0, and one of these came to no usable end. Where PBEsol left other forms near the best there, the lowest few were relaxed in r²SCAN too. Last, eight in PBEsol began from the best structure of a nearby charge, which led to a lower state at a charge of +3. That stage, with its finds carried to nearby charges, lowered the first supercell's own state by 0.35 eV at +3 and 0.26 eV at +2. After all that, two more structures were supplied, since other runs of ours suggested a lower state or a further stable charge. At −1 and −2 there were two that we had reached by relaxations, at this charge or others, from a starting structure with the guest in a host atom's place and that atom beside it. Each was relaxed in r²SCAN in the first supercell and, if it was sound there, in the larger one, which decides. At −1 and −2 it gave the only state that the defect holds by itself in r²SCAN. This study's search in PBEsol hadn't reached −1 and −2. Each form that we had reached so was also tried in PBEsol at any nearby charge where it seemed promising, and only the best were supplied.", "But for what was supplied, only its likeliest places and some random ones were calculated, so a lower one may have been missed.", "A guest that takes a host atom's site, and leaves that atom between the others, can count as this defect too, but the search often misses such forms. The values aren't compared with those of the two as separate defects, which may cost less.", "Only the nearest neighbours are listed, so longer bonds may be left out.", "Every value leaves out spin–orbit coupling, which in r²SCAN hardly changes the host's gap.", "The host was relaxed with its symmetry kept. On a coarser k-mesh that both codes took, VASP's gap with the supercell's PAW files differs from our DFT code's in HSE06 by +0.003 eV (+0.1%), and in DD-RSH-CAM by +0.014 eV (+0.2%).", "DD-RSH-CAM's share of exact exchange comes from the electronic permittivity in r²SCAN, and wasn't made self-consistent. Fitted to the screening in the random-phase approximation on r²SCAN's bands, its inverse range is 1.47 Å⁻¹.", "The search can still miss a lower structure. In 91 settled defects of a random sample, twelve further random starting structures at each charge that they held lowered the least energy at some Fermi level by over 0.1 eV in 11, in r²SCAN's first supercell. The median of those falls was 0.4 eV (17% of the gap), and the largest 1.9 eV. Counting unstable charges too, 27 of 424 states fell by over 0.1 eV. This record's values include no such further random structures.", "At a charge of +3 and +2, the search's last stage replaced its earlier state, for a gain of under 0.5 eV. That earlier state could still be the lower in a larger supercell or a hybrid.", "To scale any error here, 0.1 eV is 1.9% of this crystal's gap in HSE06. The tests and other runs of ours that the methods' notes cite mostly used earlier builds of the programs."], "on r²SCAN": ["Aligned by the mean electrostatic potential, HSE06's valence-band top lies 0.70 eV below r²SCAN's, and its conduction-band bottom 0.36 eV above r²SCAN's, whose gap is 4.15 eV with the supercell's settings. Unless it is said below, a deep level stays put while those edges move, so its depth changes by that edge's shift.", "With r²SCAN, VASP also relaxed the states that are stable or nearly so in a larger supercell, of 144 atoms whose images lie 12.5 Å apart, and corrected them likewise. That changed their energies by −0.09 eV at +4, −0.07 eV at +3, −0.12 eV at +2, −0.09 eV at +1, +0.02 eV at 0, +0.19 eV at −1 and +0.09 eV at −2. The results include those changes, while the structures and the relaxation that follows a capture are the first cell's. Any other charge takes the change of the nearest one that was repeated. Counting from the valence-band top, the first cell alone gave (+4/+2) at 3.43 eV; (+2/0) at 4.35 eV; (0/−2) at 4.91 eV.", "The level (+4/+2) takes more than one electron at once (negative U), and there the charge +3 lies 0.46 eV higher. The level (+2/0) takes more than one electron at once (negative U), and there the charge +1 lies 0.26 eV higher. The level (0/−2) takes more than one electron at once (negative U), and there the charge −1 lies 0.44 eV higher.", "At a charge of +2, it has 3 O at 1.67 to 1.70 Å, and one Zr atom has moved 1.6 Å away from it. At a charge of +4, it has 5 O at 1.71 to 1.78 Å. At a charge of 0, it has 2 O at 1.79 to 1.83 Å. At a charge of −2, it has 1 O at 1.75 Å, and one O atom has moved 1.2 Å away from it.", "From its element at 0 K, whatever else that would form, it costs 0.02 eV less.", "At a charge of +2 the defect can capture a hole from the valence-band top, which frees 2.95 eV. The atoms then rearrange, by 22.6 amu^½ Å in mass-weighted distance, and give 1.28 eV to phonons, so the emission peaks at 1.67 eV. Of that relaxation, 0.23 eV is the correction for the cell's size, mostly for the ions' polarisation beyond it. The motion and its forces are only those within the cell. An atom moves by 1.5 Å or more, even to the nearest copy of the final structure. Any error in HSE06's gap passes into these energies. So this capture's relaxation probably includes a step from one well to another, which one pair of parabolas doesn't describe, and no phonon energy, Huang–Rhys factor, barrier or width is given. This capture is at the level (+3/+2), 2.95 eV above the valence-band top and 2.25 eV below the conduction-band bottom. That isn't among the levels above, since the state at a charge of +3 misses being stable by 0.46 eV where it comes nearest. In that state, with one unpaired electron and 51% of the atoms' spin on one Zr, it has 5 O at 1.73 to 1.80 Å. The hole is taken from its band's edge, though by this method it first traps itself in this crystal, by 0.38 eV, which would lower the zero-phonon line by as much. In our tests of an earlier version of this method in GaN, emission peaks were 0.15 to 0.9 eV too low, or 4 to 26% of its gap.", "That near the conduction-band bottom, and at so high a charge, (0/−2) may not lie in the gap at all, given the error of the correction for the cell's size. The study stops at a charge of −2, though the defect may have room for more electrons. So a level may be missing, and the formation energy too high where the Fermi level is high.", "O₂ is taken as no richer than at 1000 K and 1 bar, and all else is at 0 K. With the Fermi level less than 2.67 eV above the valence-band top its energy is below zero, so it would form until it had pushed the Fermi level back.", "The size correction reaches 2.3 eV in the first supercell, so the energy at a charge of +4 is less sure. The level (0/−2) lies inside r²SCAN's own conduction band, and would leave the gap if it moved with that edge to HSE06's. HSE06 often makes so wide a gap too narrow, by a few tenths of an eV or, in the widest, by over 2 eV, so levels may lie further from one edge or both than is given, and one just inside the true gap may be missed. The edges' error also passes into the formation energies of charged states, and of those with a shallow or localised carrier.", "The chemical potentials rest on energies at 0 K in r²SCAN, by our DFT code, of the elements, the host and any competing phases, each relaxed within its symmetry and searched for lower magnetic states in small cells. Those phases were picked from lists of known and predicted crystals by earlier calculations and learned potentials' estimates, so one may have been missed. Unmeasured cells that seem to be only the host with a little of the guest weren't counted."], "on HSE06": ["Our DFT code then relaxed the perfect cell and seven of the defect's structures in HSE06, on the same lattice. The perfect cell's atoms moved by up to 0.01 Å, which gained 0.04 eV, and the defect's structures were given the same moves beforehand. The valence-band top and the gap of 5.29 eV are HSE06's by our DFT code for the crystal's own cell, whose atoms were relaxed likewise, but on a k-mesh and with its symmetry kept. That widened the gap by 0.08 eV.", "At each structure's end our DFT code searched for a lower electronic state, with the net spin free. The atoms were held in that search, so it can miss a state that is lower only once they have moved. For the states that count it found none more than 0.03 eV lower.", "Last, this hybrid relaxed the defect straight from each supplied structure. At −1 and −2 that gave the state that counts, whose gain on relaxing is from there.", "With r²SCAN, VASP also relaxed the states that are stable or nearly so in a larger supercell, of 144 atoms whose images lie 12.5 Å apart, and corrected them likewise. That changed their energies by −0.09 eV at +4, −0.07 eV at +3, −0.12 eV at +2, −0.09 eV at +1, +0.02 eV at 0, +0.19 eV at −1 and +0.09 eV at −2. HSE06 wasn't run in that cell, and its energies at those charges are given the same changes. Any other charge takes the change of the nearest one that was repeated.", "As the Fermi level rises through the gap, the defect's charge goes from +4 to +2, then 0, then −2. (+4/+2) lies 3.46 eV above the valence-band top and 1.83 eV below the conduction-band bottom. It takes more than one electron at once (negative U), and there the charge +3 lies 0.57 eV higher. (+2/0) lies 4.56 eV above the valence-band top and 0.72 eV below the conduction-band bottom. It takes more than one electron at once (negative U), and there the charge +1 lies 0.29 eV higher. (0/−2) lies 5.06 eV above the valence-band top and 0.22 eV below the conduction-band bottom. It takes more than one electron at once (negative U), and there the charge −1 lies 0.53 eV higher.", "Counting from the valence-band top, the study from r²SCAN's energies, in HSE06's gap of 5.21 eV on r²SCAN's structure, has (+4/+2) at 3.41 eV; (+2/0) at 4.42 eV; (0/−2) at 4.94 eV.", "At a charge of +2, it has 3 O at 1.67 to 1.70 Å, and one Zr atom has moved 1.6 Å away from it. At a charge of +4, it has 5 O at 1.70 to 1.76 Å. At a charge of 0, it has 2 O at 1.77 to 1.82 Å. At a charge of −2, it has 1 O at 1.74 Å, and one O atom has moved 1.1 Å away from it.", "The defect's own relaxation in HSE06 gained 0.03 eV at +4, 0.03 eV at +3, 0.03 eV at +2, 0.03 eV at +1, 0.03 eV at 0, 0.03 eV at −1 and 0.02 eV at −2.", "The following capture's numbers are only for information, and aren't settled, since one of its two states isn't counted as stable. At a charge of 0 the defect can capture a hole from the valence-band top, which frees 4.27 eV. The atoms then move, by 7.2 amu^½ Å in mass-weighted distance, and give 1.26 eV to phonons, so the emission peaks at 3.01 eV. Of that relaxation, 0.32 eV is the correction for the cell's size, mostly for the ions' polarisation beyond it. The motion and its forces are only those within the cell. Any error in HSE06's gap passes into these energies. So this capture's relaxation probably includes a step from one well to another, which one pair of parabolas doesn't describe, and no phonon energy, Huang–Rhys factor, barrier or width is given. This capture is at the level (+1/0), 4.27 eV above the valence-band top and 1.02 eV below the conduction-band bottom. That isn't among the levels above, since the state at a charge of +1 misses being stable by 0.29 eV where it comes nearest. In that state, with one unpaired electron and 58% of the atoms' spin on two Zr and one Si, it has 4 O at 1.71 to 2.07 Å.", "That near the conduction-band bottom, and at so high a charge, (0/−2) may not lie in the gap at all, given the error of the correction for the cell's size. The study stops at a charge of −2, though the defect may have room for more electrons. So a level may be missing where the Fermi level is high.", "HSE06 often makes so wide a gap too narrow, by a few tenths of an eV or, in the widest, by over 2 eV, so levels may lie further from one edge or both than is given, and one just inside the true gap may be missed."], "on DD-RSH-CAM": ["Our DFT code then relaxed the perfect cell and seven of the defect's structures in DD-RSH-CAM, on the same lattice. The perfect cell's atoms moved by up to 0.06 Å, which gained 0.17 eV, and the defect's structures were given the same moves beforehand. The valence-band top and the gap of 6.33 eV are DD-RSH-CAM's by our DFT code for the crystal's own cell, whose atoms were relaxed likewise, but on a k-mesh and with its symmetry kept. That widened the gap by 0.17 eV. DD-RSH-CAM's share of exact exchange falls from 100% at short range to 21% at long range, which is the inverse of the crystal's electronic permittivity, and is half way between at 0.3 Å. Where a band edge is made of d levels whose shell isn't full, DD-RSH-CAM's gap can be far too wide: by 1 to 3 eV in the monoxides from MnO to NiO (Liu et al., 2020, J. Phys.: Condens. Matter 32, 015502). In our tests it is 0.7 eV too wide in TiO₂, whose shell is empty, and in LiCoO₂, whose cobalt has no moment, it is 6.5 eV where HSE06 gives 4.2.", "At each structure's end our DFT code searched for a lower electronic state, with the net spin free. The atoms were held in that search, so it can miss a state that is lower only once they have moved. For the states that count it found none more than 0.03 eV lower.", "Last, this hybrid relaxed the defect straight from each supplied structure. At −1 and −2 that gave the state that counts, whose gain on relaxing is from there.", "With r²SCAN, VASP also relaxed the states that are stable or nearly so in a larger supercell, of 144 atoms whose images lie 12.5 Å apart, and corrected them likewise. That changed their energies by −0.09 eV at +4, −0.07 eV at +3, −0.12 eV at +2, −0.09 eV at +1, +0.02 eV at 0, +0.19 eV at −1 and +0.09 eV at −2. DD-RSH-CAM wasn't run in that cell, and its energies at those charges are given the same changes. Any other charge takes the change of the nearest one that was repeated.", "As the Fermi level rises through the gap, the defect's charge goes from +4 to +2, then 0, then −2. (+4/+2) lies 4.12 eV above the valence-band top and 2.20 eV below the conduction-band bottom. It takes more than one electron at once (negative U), and there the charge +3 lies 0.63 eV higher. (+2/0) lies 5.35 eV above the valence-band top and 0.98 eV below the conduction-band bottom. It takes more than one electron at once (negative U), and there the charge +1 lies 0.29 eV higher. (0/−2) lies 5.78 eV above the valence-band top and 0.55 eV below the conduction-band bottom. It takes more than one electron at once (negative U), and there the charge −1 lies 0.53 eV higher.", "Counting from the valence-band top, the study from r²SCAN's energies, in HSE06's gap of 5.2 eV, has (+4/+2) at 3.41 eV; (+2/0) at 4.42 eV; (0/−2) at 4.94 eV. That puts (+4/+2) 1.79 eV, (+2/0) 0.79 eV and (0/−2) 0.27 eV below HSE06's conduction-band bottom.", "At a charge of +2, it has 3 O at 1.66 to 1.69 Å, and one Zr atom has moved 1.6 Å away from it. At a charge of +4, it has 5 O at 1.68 to 1.74 Å. At a charge of 0, it has 2 O at 1.74 to 1.80 Å. At a charge of −2, it has 1 O at 1.72 Å, and one O atom has moved 1.1 Å away from it.", "The defect's own relaxation in DD-RSH-CAM gained 0.15 eV at +4, 0.12 eV at +3, 0.10 eV at +2, 0.11 eV at +1, 0.08 eV at 0, 0.12 eV at −1 and 0.11 eV at −2.", "The following capture's numbers are only for information, and aren't settled, since one of its two states isn't counted as stable. At a charge of 0 the defect can capture a hole from the valence-band top, which frees 5.06 eV. The atoms then move, by 7.3 amu^½ Å in mass-weighted distance, and give 1.37 eV to phonons, so the emission peaks at 3.69 eV. Of that relaxation, 0.33 eV is the correction for the cell's size, mostly for the ions' polarisation beyond it. The motion and its forces are only those within the cell. Any error in DD-RSH-CAM's gap passes into these energies. So this capture's relaxation probably includes a step from one well to another, which one pair of parabolas doesn't describe, and no phonon energy, Huang–Rhys factor, barrier or width is given. This capture is at the level (+1/0), 5.06 eV above the valence-band top and 1.27 eV below the conduction-band bottom. That isn't among the levels above, since the state at a charge of +1 misses being stable by 0.29 eV where it comes nearest. In that state, with one unpaired electron and 59% of the atoms' spin on two Zr and one Si, it has 3 O at 1.69 to 1.77 Å.", "The study stops at a charge of −2, though the defect may have room for more electrons. So a level may be missing where the Fermi level is high."]}, "run_times": ["HSE06 single point, with a search for lower states, in our DFT code (72 atoms): 295 s on 8 vCPUs (AMD EPYC).", "HSE06 relaxation, with a search for lower states, in our DFT code, 2 runs (72 to 73 atoms): 188 to 704 s each on 8 vCPUs (AMD EPYC, Intel Xeon).", "HSE06 band edges of the host in our DFT code (12 atoms): 12 s on 16 vCPUs (AMD EPYC).", "HSE06 relaxation of the host's own cell in our DFT code (12 atoms): 41 s on 8 vCPUs (AMD EPYC).", "HSE06 band edges of the host in our DFT code (12 atoms): 31 s on 8 vCPUs (Intel Xeon).", "HSE06 relaxation, with a search for lower states, in our DFT code, 4 runs (73 atoms): 17 to 23 s each on one H200.", "DD-RSH-CAM single point, with a search for lower states, in our DFT code (72 atoms): 439 s on 8 vCPUs (AMD EPYC).", "DD-RSH-CAM relaxation, with a search for lower states, in our DFT code, 2 runs (72 to 73 atoms): 479 to 1,022 s each on 8 vCPUs (AMD EPYC).", "DD-RSH-CAM band edges of the host in our DFT code (12 atoms): 20 s on 16 vCPUs (AMD EPYC).", "DD-RSH-CAM relaxation of the host's own cell in our DFT code (12 atoms): 230 s on 8 vCPUs (Intel Xeon).", "DD-RSH-CAM band edges of the host in our DFT code (12 atoms): 51 s on 8 vCPUs (AMD EPYC).", "DD-RSH-CAM relaxation, with a search for lower states, in our DFT code, 4 runs (73 atoms): 25 to 45 s each on one H200.", "HSE06 relaxation, with a search for lower states, in our DFT code, 2 runs (73 atoms): 18 to 30 s each on one H100.", "HSE06 single point, with a search for lower states, in our DFT code (73 atoms): 17 s on one H200.", "DD-RSH-CAM relaxation, with a search for lower states, in our DFT code, 2 runs (73 atoms): 30 to 70 s each on one H100.", "DD-RSH-CAM single point, with a search for lower states, in our DFT code (73 atoms): 23 s on one H200.", "HSE06 single point of a reference in our DFT code (2 atoms): 11 s on 8 vCPUs (AMD EPYC).", "r²SCAN single point, with a search for lower states, in our DFT code, 5 runs (72 to 73 atoms): 36 to 110 s each on 8 vCPUs (AMD EPYC, AMD EPYC 9755).", "r²SCAN single point of a reference in our DFT code (2 atoms): 3 s on 8 vCPUs (AMD EPYC).", "G₀W₀ of the host in our DFT code (12 atoms): 22 s on 16 vCPUs (AMD EPYC).", "G₀W₀ of a doped supercell in our DFT code, 2 runs (73 atoms): 68 to 69 s each on 16 vCPUs (Intel Xeon)."]}